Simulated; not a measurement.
{"property": "energy of a planar fault", "host": "ZnS", "host_structure": "zinc-blende", "fault": "shifted antiphase boundary on (1 1 0)", "series": ["The shifted antiphase boundary on (1 1 0) in zinc-blende crystals", "Planar faults in zinc-blende ZnS"], "definition": "The energy is the excess over the perfect crystal, for each unit of the fault's area. The two elements change places across the boundary, and one side is shifted by 1/4[1 -1 2], so that as built no like atoms bond. As it relaxed, its two sides moved 0.6 Å sideways from the ideal structure's.", "method": "r²SCAN, with plane waves and PAW, in a periodic cell of 64 atoms with no vacuum, and two boundaries in its 62 Å. The learned potential PET-MAD relaxed 4 shaken starts, and 4 in cells doubled in the plane. r²SCAN relaxed the ideal structure, the potential's lowest and a shake of the best, with the atoms and the cell's third vector free. No atom was added or removed. The plane waves faded out smoothly about a cutoff of 360 eV, with Gaussian smearing of 0.01 eV, and energies are taken to zero width. It was relaxed on 7×5×1 k-points, and its energy is on 12×9×1. The DFT code's search for lower electronic states ran on each final structure, and included magnetic ones. HSE06, PBEsol and LDA repeated it as single points on r²SCAN's structures, at 300, 300 and 300 eV. The structures were scaled by 0.994 for PBEsol and 0.983 for LDA, which brings the pure host to that functional's own volume. HSE06 took the coarser mesh, and its energies add r²SCAN's change from that to the finer one. TASK gave band edges alone. There is no spin–orbit coupling, and no vibration or temperature. Neighbours are listed out to 2.85 Å, or to 1.22 times the nearest one's distance if that is more.", "known_errors": "Boundaries of this sort haven't been checked against measurements. Cells half as long again moved 14 faults' energies by 1.2 mJ/m² (0.5%) on average, and at most by 9 (2.5%). A search with about three times the starts changed none of 19 boundaries drawn at random.", "fault_energy_mJ_per_m2": {"r2SCAN": 523, "HSE06": 498, "PBEsol": 519, "LDA": 589}, "agreement": "The methods agree on the sign. They span 91, or 17% of their mean size.", "band_edges": {"about": "These are one-electron levels of the repeated cell, with no exciton. Each shift is from the perfect crystal's edge, aligned by the atoms' potentials midway between faults, and a narrowing over the gap means that the bands overlap. r²SCAN looked for the edges at the crystal's valleys and along lines of the plane's zone, and the other functionals took its best k-points, which are in the cell's first two reciprocal vectors. A share is a level's within 4 Å of a fault's middle, where 25% of the atoms lie. A level that the fault binds weakly or repels depends on the faults' spacing. A shift away from the gap comes from the repetition, and a lone fault has none. Against 12 measured falls of an exciton's energy at stacking faults, HSE06's narrowing had a median error of 23% (0.03 eV). It was within 15% for six of seven faults in 4H-SiC and 78% too large for the (4,1) fault, and 31 to 52% too small in GaN, ZnO and GaAs. Other boundaries' levels weren't checked. Cells half as long again moved five narrowings by 0.02 eV (14%) on average, and more than doubled 3C-SiC's, which is polar.", "HSE06": {"perfect_gap_eV": 3.376, "narrowing_eV": 0.084, "last_filled_level": {"shift_eV": 0.109, "share_near_a_fault": 0.86, "k_in_the_plane": [0.0, 0.0]}, "first_empty_level": {"shift_eV": 0.024, "share_near_a_fault": 0.2, "k_in_the_plane": [0.0, 0.0]}}, "r2SCAN": {"perfect_gap_eV": 2.709, "narrowing_eV": 0.072, "last_filled_level": {"shift_eV": 0.097, "share_near_a_fault": 0.85, "k_in_the_plane": [0.0, 0.0]}, "first_empty_level": {"shift_eV": 0.024, "share_near_a_fault": 0.2, "k_in_the_plane": [0.0, 0.0]}}, "TASK": {"perfect_gap_eV": 3.892, "narrowing_eV": 0.076, "last_filled_level": {"shift_eV": 0.103, "share_near_a_fault": 0.85, "k_in_the_plane": [0.0, 0.0]}, "first_empty_level": {"shift_eV": 0.027, "share_near_a_fault": 0.19, "k_in_the_plane": [0.0, 0.0]}}, "agreement_on_the_narrowing": "The methods agree on the sign. They span 0.012, or 16% of their mean size."}, "at_the_fault_r2SCAN": {"energy_for_each_cell_of_the_plane_meV": 670.4, "area_of_that_cell_ang2": 20.55, "on_the_coarser_mesh_mJ_per_m2": 523, "expansion_along_the_normal_ang": 0.311, "nearest_inequivalent_atoms": [{"element": "Zn", "height_ang": -4.93, "neighbours_ang": "3 S at 2.332, 1 S at 2.336", "bader_charge_e": 0.97}, {"element": "S", "height_ang": -4.91, "neighbours_ang": "3 Zn at 2.333, 1 Zn at 2.345", "bader_charge_e": -0.97}, {"element": "S", "height_ang": -3.04, "neighbours_ang": "1 Zn at 2.290, 2 Zn at 2.319, 1 Zn at 2.336", "bader_charge_e": -0.96}, {"element": "Zn", "height_ang": -3.0, "neighbours_ang": "3 S at 2.319, 1 S at 2.345", "bader_charge_e": 0.98}, {"element": "Zn", "height_ang": -1.26, "neighbours_ang": "1 S at 2.290, 2 S at 2.324, 1 S at 2.438", "bader_charge_e": 0.97}, {"element": "S", "height_ang": -1.09, "neighbours_ang": "1 Zn at 2.319, 2 Zn at 2.324, 1 Zn at 2.438", "bader_charge_e": -0.99}]}, "starts_on_the_coarser_mesh_r2SCAN": [{"start": "the ideal structure", "atoms": 64, "energy_mJ_per_m2": 523, "sideways_move_from_the_ideal_ang": 0.55, "ended": "as the one given"}, {"start": "the potential's lowest", "atoms": 64, "energy_mJ_per_m2": 523, "sideways_move_from_the_ideal_ang": 0.56}, {"start": "a shake of the best", "atoms": 64, "energy_mJ_per_m2": 523, "sideways_move_from_the_ideal_ang": 0.56}], "perfect_crystal_r2SCAN": {"space_group": "F-43m (216)", "unstrained_cell_to_which_the_indices_refer": {"a_ang": 5.39, "b_ang": 5.39, "c_ang": 5.39, "alpha": 90.0, "beta": 90.0, "gamma": 90.0}, "bulk_modulus_at_fixed_shape_and_sites_GPa": 79, "unstrained_gap_eV": 2.71, "atoms": [{"element": "Zn", "neighbours_ang": "4 S at 2.334", "bader_charge_e": 0.97}, {"element": "S", "neighbours_ang": "4 Zn at 2.334", "bader_charge_e": -0.97}]}, "structure_r2SCAN": {"space_group": "Pnma (62)", "cell_ang": [[3.812, 0.0, 0.0], [0.0, 5.39, 0.0], [0.0, 0.0, 61.606]], "atoms_ang": ["Zn 1.906 2.978 0.643", "S 0.000 4.326 0.641", "Zn 0.000 0.282 2.547", "S 1.906 1.630 2.548", "Zn 1.906 2.976 4.456", "S 0.000 4.324 4.452", "Zn 0.000 0.280 6.357", "S 1.906 1.628 6.361", "Zn 1.906 2.972 8.272", "S 0.000 4.320 8.259", "Zn 0.000 0.284 10.156", "S 1.906 1.629 10.182", "Zn 1.906 2.986 12.095", "S 0.000 4.306 12.049", "Zn 0.000 0.353 13.833", "S 1.906 1.671 14.005", "S 0.000 -0.324 16.176", "Zn 1.906 0.995 16.348", "S 1.906 2.431 18.132", "Zn 0.000 3.752 18.086", "S 0.000 -0.281 19.999", "Zn 1.906 1.063 20.025", "S 1.906 2.418 21.922", "Zn 0.000 3.766 21.909", "S 0.000 -0.281 23.820", "Zn 1.906 1.067 23.824", "S 1.906 2.414 25.729", "Zn 0.000 3.762 25.725", "S 0.000 -0.282 27.633", "Zn 1.906 1.065 27.634", "S 1.906 2.412 29.540", "Zn 0.000 3.760 29.538", "S 0.000 -0.283 31.444", "Zn 1.906 1.065 31.446", "S 1.906 2.413 33.351", "Zn 0.000 3.760 33.350", "S 0.000 -0.281 35.255", "Zn 1.906 1.067 35.259", "S 1.906 2.415 37.164", "Zn 0.000 3.762 37.160", "S 0.000 -0.277 39.062", "Zn 1.906 1.071 39.075", "S 1.906 2.414 40.985", "Zn 0.000 3.759 40.959", "S 0.000 -0.264 42.852", "Zn 1.906 1.057 42.898", "S 1.906 2.372 44.808", "Zn 0.000 3.690 44.636", "Zn 1.906 3.048 47.151", "S 0.000 4.366 46.979", "Zn 0.000 0.291 48.889", "S 1.906 1.611 48.935", "Zn 1.906 2.979 50.828", "S 0.000 4.324 50.802", "Zn 0.000 0.277 52.712", "S 1.906 1.625 52.725", "Zn 1.906 2.976 54.627", "S 0.000 4.323 54.623", "Zn 0.000 0.281 56.528", "S 1.906 1.629 56.533", "Zn 1.906 2.978 58.437", "S 0.000 4.325 58.436", "Zn 0.000 0.283 60.341", "S 1.906 1.630 60.343"]}, "run_times": ["r²SCAN relaxation of the perfect crystal, in the DFT code (2 atoms): 7 s on 8 vCPUs (AMD EPYC).", "a search of a boundary's structures on the learned potential PET-MAD (64 atoms): 62 s on 16 vCPUs (AMD EPYC).", "r²SCAN relaxation of a fault, with single points of it and of the perfect crystal, in the DFT code (64 atoms): 1,428 s on 16 vCPUs (AMD EPYC 9755).", "HSE06 single points on r²SCAN's structures, in the DFT code (64 atoms): 1,220 s on 16 vCPUs (Intel Xeon).", "PBEsol search for the perfect crystal's volume, in the DFT code (2 atoms): 4 s on 8 vCPUs (AMD EPYC).", "PBEsol single points on r²SCAN's structures, in the DFT code (64 atoms): 187 s on 16 vCPUs (Intel Xeon 6975P-C).", "LDA search for the perfect crystal's volume, in the DFT code (2 atoms): 4 s on 8 vCPUs (AMD EPYC).", "LDA single points on r²SCAN's structures, in the DFT code (64 atoms): 352 s on 16 vCPUs (Intel Xeon).", "TASK single points on r²SCAN's structures, in the DFT code (64 atoms): 397 s on 32 vCPUs (AMD EPYC 9755)."]}